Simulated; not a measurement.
{"formula": "CaAl2Te4", "space_group": "I422", "property": "relaxed structure and formation energy", "method": {"name": "r²SCAN+rVV10", "program": "our DFT code"}, "notes": ["A learned potential took the relaxation's first steps, and DFT finished it. No distortion of lower symmetry was looked for, except any that an order of spins or orbitals brings, so the crystal may be unstable against one.", "The values with spin–orbit coupling rest on a further run, with no atom moved. All the others leave it out. In our tests on six compounds, our DFT code and VASP differed by 0.01 eV per atom on average in the coupling's effect on the formation energy.", "The hull is built from a list of measured and predicted phases of these elements, in the same method. Most of those were relaxed by a learned potential and then loosely by DFT, which in a few left the potential's cell as it was.", "The formation energy is relative to fcc Ca, fcc Al and trigonal Te.", "The gap in r²SCAN+rVV10 is typically 20 to 30% too narrow, by our tests.", "With spin–orbit coupling a gap in r²SCAN+rVV10 is usually too narrow, so it needn't be nearer the real one than the gap without."], "values": {"formation_energy_eV_per_atom": -0.899, "energy_above_hull_meV_per_atom": 27, "cohesive_energy_eV_per_atom": 3.72, "band_gap_eV": 1.74, "gap_is_direct": false, "least_direct_gap_eV": 1.82, "density_g_per_cm3": 4.58, "volume_Å3_per_atom": 31.33, "magnetic_order": "none", "formation_energy_with_spin_orbit_eV_per_atom": -0.889, "band_gap_with_spin_orbit_eV": 1.58, "least_direct_gap_with_spin_orbit_eV": 1.81, "dimensions_of_bonding": 3, "is_polar": false, "nearest_neighbours_Å": {"Al–Te": 2.63, "Ca–Te": 3.42}, "neighbours": {"Ca": "8 Te at 3.42 Å", "Al": "4 Te at 2.63 Å [AlTe₄ tetrahedron, angles 101 to 114°]", "Te": "2 Al at 2.63 Å (79° apart) and 2 Ca at 3.42 Å"}, "shortest_distances_of_other_pairs_Å": {"Al–Al": 3.34}, "lowest_mixture_of_other_formulas": [{"formula": "Al2Te3", "space_group": "P2_1/c", "share_of_atoms": 0.714, "formation_energy_eV_per_atom": -0.526, "structure_is_from": "the Materials Project"}, {"formula": "CaTe", "space_group": "Fm-3m", "share_of_atoms": 0.286, "formation_energy_eV_per_atom": -1.927, "structure_is_from": "the Materials Project"}], "energy_above_that_mixture_meV_per_atom": 27}, "structure": {"cell": {"a": 8.105, "c": 6.676}, "sites": [["Ca", "2a", 0, 0, 0], ["Al", "4c", 0, 0.5, 0], ["Te", "8j", 0.177, 0.677, 0.25]], "relaxed_in": "r²SCAN+rVV10", "before_relaxation": {"source": "a calculated one from the Alexandria database", "space_group": "I422", "cell": {"a": 8.18, "c": 6.718}, "sites": [["Ca", "2a", 0, 0, 0], ["Al", "4c", 0, 0.5, 0], ["Te", "8j", 0.1775, 0.6775, 0.25]]}}, "notes_on_the_results": {"notes": ["Through its 8 Te, Ca shares edges with 4 Al, and corners with 8 Ca and 8 Al. Through its 4 Te, Al shares edges with 2 Ca and 2 Al, and corners with 4 Ca.", "Another structure of this formula, one built by analogy with a form of BaAl₂Te₄, in space group P4/nbm, lies 19 meV per atom below the crystal. That structure has a formation energy of −0.918 eV per atom and 31.3 Å³ per atom, and is listed with 14 atoms in its primitive cell. On its own mesh of k-points, that structure's gap is 1.7 eV in r²SCAN+rVV10.", "The relaxed crystal is itself among the listed phases, one built by analogy with a form of SrAl₂Te₄.", "No moments survive from a start with parallel spins.", "The band gap is indirect, from a point near k = (0.25, 0.25, 0) to the zone-boundary point k = (1, 0, 0). The least direct gap lies at the zone-boundary point k = (1, 0, 0). Here k is in the reciprocal axes of the conventional cell."], "on_the_method": {"known_error": "On compounds with a large volume per atom in our tests, it missed measured formation enthalpies by 0.06 eV per atom and volumes by 1.7% on average. Its competing phases and elements may have used any of our builds. Put on one zero, their energies agreed within 0.13 meV per atom in nine of ten, but about one magnetic run in fifty ended in another state."}}, "run_times": {"relaxation_and_ground_state": ["The learned potential PET-MAD, first guess at the structure, which DFT may not use (7 atoms): 14 s on 4 vCPUs (AMD EPYC).", "Our DFT code, r²SCAN+rVV10 single point, 3 runs (7 atoms): from 6 s (3×3×3 k-mesh) to 11 s (192 k-points) on 4 vCPUs (AMD EPYC), summing to 28 s.", "Our DFT code, r²SCAN+rVV10 relaxation (7 atoms, 45 k-points, 5 steps): 11 s on 4 vCPUs (AMD EPYC).", "Our DFT code, r²SCAN+rVV10 single point with band energies, 2 runs (7 atoms, 45 k-points): 10 s (bands at 13 k-points) and 11 s (bands at 36 k-points) on 4 vCPUs (AMD EPYC).", "Our DFT code, r²SCAN+rVV10+SOC single point with band energies (7 atoms, 3×3×3 k-mesh, bands at 8 k-points): 14 s on 4 vCPUs (AMD EPYC).", "Our DFT code, r²SCAN+rVV10+SOC single point with band energies (7 atoms, 3×3×3 k-mesh, with a search for the band edges over many further k-points): 7 s on 16 vCPUs (AMD EPYC).", "Together these used 7.7 vCPU-minutes."]}}